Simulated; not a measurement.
{"formula": "Sr2Ga2S5", "space_group": "Pbca", "property": "elastic stiffness", "method": {"name": "r²SCAN, from the stresses under strains of about 1% with the atoms relaxed, at 0 K", "program": "dft", "known_error": "In our tests of r²SCAN on semiconductors and insulators without moments, the bulk modulus was typically 6% from the measured one (167 crystals), and the shear modulus 4%, mostly too high (57)."}, "notes": ["The constants are the independent ones, in Voigt's notation, with x along a and y in the plane of a and b.", "The first three moduli are a polycrystal's, as Hill's means of Reuss's and Voigt's bounds, and they give the sound speeds and the Debye temperature. The hydrostatic bulk modulus is a single crystal's, in the limit of zero pressure. The minimum conductivity is Cahill's estimate of what vibrations alone would carry in the same solid fully disordered, at high temperature, and isn't the crystal's.", "An elastically stable crystal can still have unstable vibrations.", "The remaining notes are on the crystal's structure and ground state.", "The gap in r²SCAN is typically 20 to 30% too narrow, by our tests."], "structure": {"cell": {"a": 11.202, "b": 12.569, "c": 12.065}, "sites": [["Sr", "8c", -0.0005, 0.1972, 0.0236], ["Sr", "8c", 0.2478, 0.191, 0.7455], ["Ga", "8c", 0.06, 0.5485, 0.2039], ["Ga", "8c", 0.2245, 0.0273, 0.4633], ["S", "8c", 0.0067, 0.7181, 0.2235], ["S", "8c", 0.0709, 0.5635, 0.8834], ["S", "8c", 0.0964, 0.0243, 0.8788], ["S", "8c", 0.2355, 0.2045, 0.4851], ["S", "8c", 0.2484, 0.0396, 0.1375]], "relaxed_in": "r²SCAN", "starting_structure": "a measured one from the Crystallography Open Database"}, "values": {"bulk_modulus_GPa": 44.1, "shear_modulus_GPa": 25.1, "young_modulus_GPa": 63.3, "poisson_ratio": 0.26, "elastically_stable": true, "elastic_constants_GPa": {"C11": 70.1, "C12": 31.8, "C13": 30.4, "C22": 72.2, "C23": 21.4, "C33": 88.3, "C44": 21.5, "C55": 36.3, "C66": 22.4}, "density_g_per_cm3": 3.71, "hydrostatic_bulk_modulus_GPa": 44.0, "bulk_modulus_bounds_GPa": [44.0, 44.2], "shear_modulus_bounds_GPa": [24.4, 25.8], "universal_anisotropy_index": 0.3, "bulk_over_shear_modulus": 1.75, "young_moduli_along_x_y_z_GPa": [50.7, 57.0, 74.1], "linear_compressibilities_along_x_y_z_per_TPa": [7.48, 8.58, 6.67], "longitudinal_sound_speed_km_per_s": 4.57, "transverse_sound_speed_km_per_s": 2.6, "mean_sound_speed_km_per_s": 2.89, "debye_temperature_K": 300, "minimum_lattice_thermal_conductivity_W_per_m_K": 0.66}, "ground_state": {"method": "r²SCAN", "program": "dft", "energy_above_hull_meV_per_atom": 7, "magnetic_order": "none"}, "run_times": {"this_property": ["r²SCAN relaxation in a fixed cell for the elastic constants, 6 runs (72 atoms, 3×3×3 k-mesh, 5 steps): 66 s to 2.3 min each on 16 vCPUs, summing to 9.4 min.", "r²SCAN relaxation in a fixed cell for the elastic constants (72 atoms, 3×3×3 k-mesh, 3 steps): 5 s on one H100 GPU.", "Together these used 2.5 vCPU-hours and 5 s of an H100."]}}